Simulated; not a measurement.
{"formula": "LaRu2Zn2C", "space_group": "P4/mmm", "property": "orbital make-up of the electronic states", "method": {"name": "r²SCAN, with Löwdin's projections of the states", "program": "our DFT code", "known_error": "In our tests on 61 crystals, our DFT code and VASP agreed within 0.05 eV on a centre and 1 point on a share nine times in ten, but another choice of orbitals often changes a share by 10 to 60% of itself, and typically moves a centre by 0.1 eV, or by 0.3 for an early metal's d and 0.7 for a metal's p."}, "notes": ["Our DFT code projects the states on free atoms' orbitals, made orthogonal by Löwdin's method, and our own script averages over energy, so counts and shares are approximate.", "A shell's centre is the mean energy of the middle 80% of its filled states, over all its element's atoms, and its marks are the means around their 10% and 90% points. Its count includes its share of the bonds, so a formally empty shell has one too.", "In our tests against measurement (in arXiv:1505.05245 and arXiv:2007.11150), r²SCAN put the d states of Zn and Cd 1.6 to 3.2 eV too high.", "Energies are from the Fermi level, and states are counted down to −12 eV, or −17 for La 5d, Zn 3d and C 2p. A shell may have gaps between its marks, so its centre is a mean and needn't be a level. Weight in a distant band can pull a mark far out, and the centre too.", "Densities of states are of both spins, and are converged to about 5%, except beside narrow peaks and in dips. Those at the Fermi level are averaged over about 0.1 eV, so beside a steep edge they take in its tail.", "The rest of the states lies in shells that aren't named, such as most elements' outer s, or in no orbital, as between the atoms. Most metals' empty p shells aren't projected on, so their neighbours' counts and shares take in part of that weight.", "The d shell of La is wide enough to take in part of the neighbours' states, so its weight in the filled states and at the Fermi level can be too high.", "The f shell of La is empty in the free atom, so its count is mixed in from other states, and its weight in the filled states and at the Fermi level depends much on the projection."], "values": {"filled_shells": {"La 5d": {"electrons_per_atom": 2.4, "centre_eV": -2.66, "lower_mark_eV": -6.8, "upper_mark_eV": -0.5}, "La 4f": {"electrons_per_atom": 0.2, "centre_eV": -1.73, "lower_mark_eV": -5.5, "upper_mark_eV": -0.2}, "Ru 4d": {"electrons_per_atom": 7.4, "centre_eV": -2.5, "lower_mark_eV": -5.6, "upper_mark_eV": -0.7}, "Zn 3d": {"electrons_per_atom": 9.9, "centre_eV": -7.27, "lower_mark_eV": -7.6, "upper_mark_eV": -6.8}, "C 2p": {"electrons_per_atom": 3.1, "centre_eV": -4.45, "lower_mark_eV": -6.5, "upper_mark_eV": -2.1}}, "states_at_the_fermi_level_per_eV_per_atom": 0.46, "mean_states_per_eV_per_atom_in_ranges_from_the_fermi_level": {"−1.5 to 0 eV": 0.7, "−0.3 to 0 eV": 0.52, "0 to 0.3 eV": 0.39, "0 to 1.5 eV": 0.47}, "shares_at_the_fermi_level_percent": {"Ru 4d": 36, "La 5d": 29, "C 2p": 5, "La 4f": 4, "Zn 3d": 1, "the rest": 26}, "states_at_the_fermi_level_per_eV_per_atom_of_its_element": {"La 5d": 0.8, "La 4f": 0.1, "Ru 4d": 0.5, "Zn 3d": 0.015, "C 2p": 0.15}}, "structure": {"cell": {"a": 4.111, "c": 5.609}, "sites": [["La", "1a", 0, 0, 0], ["Ru", "2e", 0, 0.5, 0.5], ["Zn", "2h", 0.5, 0.5, 0.2245], ["C", "1b", 0, 0, 0.5]], "relaxed_in": "r²SCAN", "starting_structure": "a calculated one from the Alexandria database"}, "ground_state": {"method": "r²SCAN", "program": "our DFT code", "energy_above_hull_meV_per_atom": 0, "magnetic_order": "none"}, "notes_on_the_results": {"notes": ["Within 1.5 eV of the Fermi level the density of states, per eV and atom and averaged over about 0.1 eV, is highest (0.96) at −0.80 eV. It stays above half of that from −2.98 to −0.38 eV, which reaches beyond those 1.5 eV. Within 1.5 eV of the Fermi level it is lowest (0.23) at +0.45 eV."]}, "run_times": {"this_property": ["Our DFT code, r²SCAN single point with density of states (6 atoms, 567 k-points, 3,072-point k-mesh for the density of states): 29 s on 4 vCPUs (AMD EPYC)."]}}